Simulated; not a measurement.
{"material": "amorphous Al₇₅La₂₅ oxide", "nominal_atomic_percent": {"Al": 30.0, "La": 10.0, "O": 60.0}, "how_its_cells_were_made": "The learned potential PET-MAD-S 1.6 cooled 6 melts of about 100 atoms (starting temperature 3300 to 4400 K) at 73 to 97 K/ps, with its pressure corrected to DFT's, to 45% of their starting temperature, and then to 300 K in a few ps. VASP, in r²SCAN+rVV10 without spin, then relaxed each glass's atoms and volume at 0 K. Springs kept the hot anions from pairing. So fast a quench leaves more disorder than a real glass has, and the composition may really crystallise or unmix.", "cell": "Number 1 of 6. One cell's values scatter about the glass's.", "atoms_in_the_cell": {"Al": 30, "La": 10, "O": 60}, "structure": {"method": "A learned potential's quench, last relaxed in r²SCAN+rVV10 by our DFT code.", "cubic_cell_side_angstrom": 10.833, "positions_angstrom": {"Al": [[4.53, 9.37, 8.1], [6.88, 8.27, 8.49], [3.72, 2.94, 5.36], [8.97, 3.8, 4.24], [10.14, 9.15, 8.78], [0.54, 9.51, 5.58], [1.15, 3.83, 0.41], [9.97, 4.11, 7.18], [5.93, 0.32, 9.75], [2.4, 1.38, 3.13], [5.32, 5.8, 9.66], [3.6, 0.11, 5.61], [3.87, 5.24, 1.37], [10.47, 2.32, 2.11], [4.45, 5.76, 6.49], [4.85, 1.81, 7.86], [0.2, 6.93, 6.64], [2.91, 9.39, 10.69], [9.46, 6.81, 3.73], [4.27, 3.02, 10.39], [4.63, 0.53, 1.47], [7.68, 0.89, 1.68], [0.36, 0.52, 0.36], [0.29, 8.23, 0.83], [9.75, 9.55, 2.71], [5.45, 2.6, 2.62], [2.87, 7.98, 6.06], [6.96, 4.32, 0.87], [6.4, 1.82, 5.38], [6.96, 4.1, 6.67]], "La": [[9.1, 5.94, 9.76], [6.62, 8.43, 0.94], [1.51, 4.89, 4.13], [2.19, 6.48, 9.39], [3.26, 8.34, 2.96], [6.86, 9.56, 4.8], [1.71, 1.25, 8.45], [8.72, 1.99, 9.55], [9.99, 1.36, 5.61], [6.34, 6.02, 3.75]], "O": [[10.5, 2.54, 7.77], [1.96, 10.81, 10.52], [3.41, 1.64, 6.52], [6.0, 0.72, 2.55], [9.42, 1.37, 1.03], [10.26, 3.91, 5.46], [1.02, 0.18, 6.31], [7.57, 3.35, 5.18], [5.68, 2.89, 6.74], [1.93, 6.87, 7.02], [0.96, 1.13, 2.18], [7.24, 0.18, 0.11], [8.75, 5.25, 3.37], [4.93, 1.43, 10.83], [3.65, 2.76, 8.82], [3.02, 10.77, 3.94], [5.16, 2.71, 4.33], [6.16, 5.53, 6.14], [8.41, 4.03, 10.68], [10.79, 7.94, 9.96], [2.26, 2.67, 4.31], [10.65, 9.86, 1.22], [4.21, 9.72, 1.05], [8.55, 8.52, 8.72], [2.97, 4.02, 0.38], [10.48, 5.7, 7.73], [3.28, 8.62, 9.17], [2.03, 8.15, 0.83], [3.76, 1.9, 2.14], [5.92, 8.67, 7.11], [7.13, 6.12, 1.24], [4.3, 6.45, 0.15], [0.54, 3.84, 2.08], [7.82, 0.74, 5.52], [5.57, 8.13, 2.98], [7.09, 2.76, 1.82], [8.1, 10.07, 2.48], [0.55, 5.25, 10.44], [4.14, 7.09, 5.31], [10.19, 9.94, 4.36], [3.36, 4.57, 5.76], [5.34, 0.34, 5.53], [2.96, 5.97, 2.67], [4.42, 0.23, 8.56], [4.29, 5.83, 8.24], [3.42, 9.51, 6.64], [10.7, 8.65, 7.06], [5.89, 9.31, 9.56], [1.74, 8.48, 4.83], [0.64, 2.28, 10.55], [6.58, 1.51, 8.63], [5.65, 4.18, 10.35], [9.48, 2.32, 3.51], [8.3, 4.17, 7.78], [6.75, 6.72, 9.34], [8.03, 7.63, 4.26], [10.14, 7.73, 2.32], [10.4, 10.81, 9.36], [5.23, 4.37, 2.12], [10.68, 6.58, 4.96]]}}, "density": {"method": "The volume that VASP's r²SCAN+rVV10 gave after the learned potential's quench.", "known_error": "It was 4% from the measured density (root mean square) in 45 oxide glasses and dense films.", "g_per_cm3": 4.13}, "thermal_conductivity": {"method": "Calculated by the harmonic theory of Allen and Feldman, in r²SCAN+rVV10 without spin, by our plane-wave PAW DFT code. That relaxed the cell's atoms again at its volume, to 0.003 eV/Å, and found its force constants by perturbation theory, at 500 eV and Γ. They were interpolated to 4×4×4 wavevectors, with the long-ranged forces of the Born charges. A mode's diffusivity sums its couplings to the others by the heat flux, and we gave that sum's delta function a Gaussian's standard deviation of 1.3 meV, which is four spacings of the lower half of the modes. The modes have Bose–Einstein statistics, and the structure is frozen at every temperature. Anharmonicity, the long free paths of sound waves, any electrons' heat and a film's interfaces are left out.", "known_error": "It usually reads low, and it failed its check on films. For about 55 bulk oxide glasses at room temperature, it gave a median 0.8 of the measured value, and 0.65 to 1.1 for eight in ten. About a quarter of those were measured as diffusivities, which we multiplied by our own heat capacities. For 19 oxide and nitride films the median was 0.8 too, but that range was 0.5 to 1.6, and it predicted the changes between one laboratory's films no better than assuming none. In–Zn and In–Ga–Zn oxides read 0.45 to 0.75, and no oxide of Hf or Zr could be checked. Other temperatures are nearly unchecked, and the cold values can be much lower still, as Si₃N₄'s was at 100 K.", "at_300_k_w_per_m_k": 0.966, "along_x_y_and_z_at_300_k_w_per_m_k": [0.957, 0.929, 1.01], "by_temperature_w_per_m_k": {"100 K": 0.425, "150 K": 0.63, "200 K": 0.78, "250 K": 0.888, "300 K": 0.966, "400 K": 1.07, "500 K": 1.13, "600 K": 1.16}}, "dielectric_response": {"method": "Perturbation theory in r²SCAN+rVV10 by our DFT code, on a shifted 2×2×2 mesh, with the ions' part from the harmonic modes at Γ. One soft mode can dominate that part in a cell.", "known_error": "These weren't themselves checked against measurements. In 356 oxide cells both constants were a median 2% above those of a method in VASP, whose static constant erred by about 25% against measured oxides. That one was 1.6 to 1.8 times too high for five of nine films with much La or Zr, and only 0.4 to 0.6 of the four highest measured constants, those of Nb₂O₅, SrTa₂O₆, LaLuO₃ and a bismuth borate.", "electronic_dielectric_constant": 3.18, "static_dielectric_constant": 13.0, "mean_born_charges_e": {"Al": 2.7, "La": 3.97, "O": -2.01}}, "run_times": ["r²SCAN+rVV10 relaxation, perturbation theory with a field and Allen–Feldman sums in our DFT code (100 atoms): 462 s on 16 vCPUs (AMD EPYC)."]}